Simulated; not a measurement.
{"formula": "Ba3In2Al3", "space_group": "P6_3/mmc", "property": "optical response and colour of a metal", "method": {"name": "r²SCAN", "program": "dft", "known_error": "In our tests on 21 metals, its reflectance near 633 nm missed the measured one by 4 percentage points in the median, but by 19 to 28 in copper, TiN and AuAl₂, and in an earlier test by 38 in VN."}, "notes": ["The spectrum is that of independent particles, without local fields or spin–orbit coupling. The free electrons' damping isn't calculated, but taken as 0.1 eV. The transitions between bands are smeared by 0.1 eV, and their lifetimes, which would smooth peaks and dips, are left out.", "A reflectance is a flat surface's at normal incidence, and the colour is that of its mirror reflection in daylight. They and ε are means over polarisations. The film is free-standing and has that mean ε, and the sunlight is AM1.5G. The sphere is far smaller than the wavelength, and a value for a range is a mean over photon energy. The dip is the lowest clear local minimum from 390 to 750 nm, and its place is only rough.", "The lowest plasmon is taken as the first energy at which ε₁ rises through zero with an ε₂ under 2, or under 5 if that zero is sharp. The strongest peak of energy loss can lie far higher. Over 8 eV ε₁ often grazes zero, so the plasmon can be many eV wide, and another zero could have counted. Its energy hasn't been tested against measurement."], "structure": {"cell": {"a": 6.153, "c": 15.094}, "sites": [["Ba", "2a", 0, 0, 0], ["Ba", "4f", "1/3", "2/3", 0.1288], ["In", "4f", "1/3", "2/3", 0.6104], ["Al", "6h", 0.8495, 0.699, 0.25]], "relaxed_in": "r²SCAN", "starting_structure": "a guess, made by putting other elements into another crystal's structure, and relaxing or resizing it with learned potentials"}, "values": {"unscreened_plasma_energy_of_free_electrons_eV": 2.43, "least_unscreened_plasma_energy_over_polarisations_eV": 2.31, "polarisation_of_plasmon_and_onset": "along c", "lowest_plasmon_eV": 10.2, "interband_onset_eV": null, "reflectance_percent": {"450 nm": 52, "550 nm": 50, "633 nm": 52, "650 nm": 52}, "permittivity_at_633_nm": {"ε1": 1.1, "ε2": 20}, "dip_in_reflectance": {"wavelength_nm": 480, "reflectance_percent": 48}, "interband_ε2": {"0.5 eV": 38, "0.75 eV": 38, "1 eV": 27, "1.25 eV": 25, "1.5 eV": 21, "2 eV": 19, "3 eV": 14, "5 eV": 4.2}, "colour_CIELAB": {"L*": 76, "a*": 2, "b*": 0, "C*": 2}, "sunlight_absorbed_by_an_opaque_piece_percent": 46, "daylight_through_a_10_nm_film_percent": 26, "width_of_hyperbolic_range_eV": 0.0, "absorption_of_a_small_sphere_in_water_um2_per_um3": {"400 to 700 nm": 15, "700 to 1350 nm": 5.5}, "mean_interband_ε2_from_800_to_2500_nm": 29}, "ground_state": {"method": "r²SCAN", "program": "dft", "energy_above_hull_meV_per_atom": 5, "magnetic_order": "none"}, "notes_on_the_results": {"notes": ["The free electrons' plasma energy is 2.43 eV (2.3 across c and 2.7 along c). The plasmon is given for light polarised along c, where the crystal conducts best. That polarisation's ε₁ first rises through zero at 0.49 eV, but with an ε₂ of 20 that is too damped to count as a plasmon. The lowest zero that is sharp, or has little loss, is the plasmon at 10.20 eV.", "For light polarised along c, the ε₂ of the transitions between bands is already over 1 at 0.3 eV, the lowest energy that is looked at, so no onset is given. A clear window, in which it stays under 1 just above the plasmon, is looked for only where the plasmon lies under 5 eV.", "At 633 nm, depending on the polarisation, it reflects 55% across c and 47% along c, a contrast of 8 points.", "The absorption of a small sphere of it in water has no strong, clear peak between 0.5 and 5 eV, but rises to 126 μm² per μm³ by 5 eV. The sphere's plasmon needs ε₁ near −3.5 and a small ε₂.", "From 2.01 eV to 3.03 eV, ε₁ is negative for one polarisation and positive for another, and that is the widest of several such stretches. But to count as hyperbolic it has to be larger in size than ε₂ in both, and no such range is 0.05 eV wide. Within that stretch it comes nearest at 2.76 eV, where ε is −2.3 + 17i across c and 2.3 + 16i along c."]}, "run_times": {"this_property": ["r²SCAN single point with independent-particle optics (16 atoms, 147 k-points, 229 bands, k·p interpolation between the k-points): 1.9 min on 4 vCPUs (AMD EPYC)."]}}